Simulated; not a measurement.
{"title": "A matched pair for the selective deposition of Mo: Mo(CO)₆, with benzaldehyde as the inhibitor, on W(110) and on Si₃N₄", "precursor": "Mo(CO)₆ [hexacarbonylmolybdenum]", "inhibitor": "benzaldehyde", "co-reactant": "H₂ [hydrogen]", "series": ["Selective deposition: each precursor, after benzaldehyde, on two surfaces. The first is bare W(110), and the second is amorphous Si₃N₄ with 4.3 NH₂ and 4.3 NH per nm²", "Selective deposition: Mo(CO)₆ [hexacarbonylmolybdenum], after each inhibitor, on two surfaces. The first is bare W(110), and the second is amorphous Si₃N₄ with 4.3 NH₂ and 4.3 NH per nm²"], "method": "Plane-wave PAW DFT, on periodic slabs. Learned potentials quenched any glass and proposed the poses and paths, and r²SCAN+rVV10 refined the lowest, so it gives the structures, bond lengths and charges. The other functionals' energies are single points on those structures, with hybrids only where the slab has a gap. A lower pose or path may exist, and only a few sorts of first reaction were searched. On a layer those were up to three sorts at what is left of the surface, and one attack on the inhibitor.", "known_errors": "Such calculations failed our test of whether they predict a measured selectivity. A kinetic rule, which we fixed beforehand, turned their energies into a call of growth on one surface, on the other, or with no selectivity. It was right for 22 of 50 published cases (44%), where always saying “no selectivity” is right for 25. Of the 25 selective cases it got 6 and had 3 backwards, and it called 9 of the other 25 selective. Where all the functionals agreed it was right for 19 of 38. On 24 further cases it got 11, as does that same guess. This tests the slabs, the energies and that rule together, and says nothing of any one energy's accuracy. The simpler comparisons of rates that are given here weren't tested themselves, and neither they nor the methods' agreement should be read as a forecast of whether or where a film grows. Each surface is one small, ideal patch, which is taken to stay as it is. A rate is that of the most reactive site that was found, however scarce, so a face with few such sites can seem as reactive as one with many. Steps, grain boundaries, dirt, later reactions, the precursor's decomposition in the gas and the growth of nuclei are left out, so a ratio of first steps' rates isn't a film's selectivity. This method's transition states missed our check against measurements: r²SCAN+rVV10 put 18 of 19, mostly of small molecules on silicon and metals, lower against the gas than experiments do, and was off by 0.38 eV on average (76% of their mean size, or 3.7 decades in a rate at 250 °C), and rev-vdW-DF2 by 0.30 eV (59%). A second check judged r²SCAN+rVV10's mean errors by pass marks that we fixed beforehand. Its measurements are mostly of small molecules, and its desorptions mostly of weakly bound ones, near 200 K. The 55 free-energy barriers to desorption from metals were 22% off, mostly too high, which passes, but is no better than guessing one value for all (rev-vdW-DF2 was 30% off, mostly too low, and misses). Without Au and Ag r²SCAN+rVV10's error is 32%, which would miss. The 31 on bare oxides and graphite were 18% off, which passes (rev-vdW-DF2 was 29% off, and misses). The 20 prefactors of desorption were 1.5 decades off, mostly too high, which only just passes, but is no better than guessing one value for all. The 16 free-energy barriers to a first reaction on metals were 26% off, mostly too low, which misses (rev-vdW-DF2 was 26% off, mostly too low, and misses). The 14 free-energy barriers to a layer's decomposition on metals were 51% off, mostly too high, which misses, and is no better than guessing one value for all (rev-vdW-DF2 was 50% off, and misses). The worst was four times too high, in a perfect layer that left its fragments no free site, and 3 more layers gave no value. The 10 chances that a precursor reacts at a collision were 4.2 decades off, too high in 8, which misses, and is no better than guessing one value for all (rev-vdW-DF2 was 4.0 decades off, too high in 8, and misses). About half of those references are our estimates from the dose that saturates a face, whereas the calculation is for its best site. The 12 chances that H₂ or CH₄ reacts at a collision with a metal were 1.6 decades off, too high in 12, which passes (rev-vdW-DF2 was 1.0 decades off, too high in 10, and passes). The 43 full layers' densities were 27% off, which misses. On metals the outcome was right for 42 of 43 molecules that react on heating, and 18 of 27 that leave whole, which misses. Another 5 of its slowest cases hadn't ended. No rate was checked for a precursor of Mo, Ru or Hf, on a native oxide, or for any precursor on a layer. The Si₃N₄ slab isn't in its lowest form. The values here count from the slab as it was prepared, unless they say otherwise.", "definitions": "Energies are electronic ones, in eV, with no zero-point term. A binding energy, a top and a reaction energy count from the surface and the molecule apart, and are negative where they lie lower. A reaction's top is its highest saddle, or what stands in for one, and its products may lie higher still. Its barrier is that top above the whole molecule's bound state, as it's given. No barrier was searched between that state and the gas or a path's start, so the desorption barrier is taken as the binding's size. A reaction's values are those of the site where its path was followed, and its product may lie lower at another. A table of the fastest reaction's rates takes each method's own fastest at each temperature. But on a layer each reaction's way in from the gas was followed too, and gives the top where it's the harder step. A layer's loss counts from the intact layer, with any co-reactant apart. It's that of one of the better-held molecules, so a weaker one may go sooner, and the last ones later. A method that has no value for it is given r²SCAN+rVV10's in the fates. Those and the uptakes are a freshly dosed layer's, before any co-reactant. A star marks what is bound to the surface, and ·H a molecule or ligand that has taken up a hydrogen.", "rates": {"about": "Rates are by transition-state theory, from each named method's energies on r²SCAN+rVV10's structures, with a value for each temperature. The spread is the range of the methods' logarithms. rev-vdW-DF2 and optB88-vdW are close kin, so their agreement shows little. Gases are ideal, with their translation, rigid rotation, symmetry number and spin. Calculated vibrations are r²SCAN+rVV10's harmonic ones, of the whole molecule and of the surface's light atoms that it engages. A small imaginary one counts as real, and any under 50 cm⁻¹ is raised to that. Estimated vibrations come from a rule of ours, which turns a gas's rigid motions into soft vibrations and is fitted to calculated ones, so their prefactors are only typical ones. On 919 calculated states, most of them outside that fit, it misses the free energy's thermal part by 12% on average (about 13-fold in a rate at 280 °C), and by far more with bulky ligands, so it's shifted to match a like calculated state where there is one. For a bulky precursor that is bonded or reacting on an insulator's layer, that shift instead comes from fits of ours to how tightly its structure is held, made on about 4,000 calculated states. With each face left out in turn, they miss those states' thermal part by 5% on average (about threefold in a rate at 250 °C). They're less sure in the most crowded states, and at a top that is no saddle. On a conductor's layer the same fits are used, and are less sure, since they were made on insulators. They're corrected there by half of their mean miss on the clean face, for that precursor or else for others. Every site is taken to cover 0.2 nm², to match the calculated one, to ignore its neighbours and to trap each molecule that strikes it while it's empty. Desorption follows from that by detailed balance. “At once” marks a constant over kT/h, about 10¹³ s⁻¹, where this theory fails and no spread is given. A reaction's rate is how fast an unreacted site is converted for good, if that were its only reaction. A product can fall back until its by-product leaves, or until a further step uses it up, which is assumed to take a second. Only the time that a site spends unreacted is counted, so a rate can exceed that step's. A reaction with no barrier, whose product lies below the bound molecule, is taken straight from the gas, with no wait as that molecule, so its rate is an upper limit. A layer's group that leaves as a molecule counts as lost only once it's in the gas. An H atom that splits off an arriving molecule on a metal is assumed not to return. The rate includes the wait for a molecule, so it can't exceed the collisions, and methods that all reach that limit may still differ on the barrier. Tunnelling, other conformers and a weakly bound molecule's free gliding are left out, so the spread isn't the whole error. These are single steps on an ideal face, and not rates of growth.", "celsius": [150, 250, 350], "pressures_Pa": {"precursor": 10, "inhibitor": 100, "co-reactant": 100}}, "surfaces": {"W(110)": {"is": "bare W(110)", "work_function_eV": {"r²SCAN+rVV10": 4.99}}, "Si₃N₄": {"is": "amorphous Si₃N₄ with 4.3 NH₂ and 4.3 NH per nm²", "note": "This is one patch of 1.2 nm² of one glass, whose sites differ from each other and from other patches'. Its top has tetrahedra that share an edge, which may be unusually reactive.", "slab's_band_edges_from_the_vacuum_eV": {"r²SCAN+rVV10": {"highest_filled": -4.53, "lowest_empty": -0.76}, "HSE06-D3(BJ)": {"highest_filled": -5.15, "lowest_empty": -0.75}}}}, "precursor_on_the_clean_surfaces": {"W(110)": {"cell": "1.13 nm², 64 atoms before the gas, 3×3 k-points and 540 eV", "doubts": ["Some of these results are doubtful; see the notes after them."], "whole_molecule": {"held_by": "8 bonds between its C and the face's W, 4 bonds between its Mo and the face's W and 4 bonds between its O and the face's W", "shortest_distances_Å": {"its C to the face's W": 2.01, "its Mo to the face's W": 2.74, "its O to the face's W": 2.05}, "its_most_stretched_bond": "Mo–C, by 27%", "bader_charge_of_the_bound_molecule_e": -3.26, "binding_energy_eV": {"r²SCAN+rVV10": -5.52, "rev-vdW-DF2": -4.76, "optB88-vdW": -4.43, "spread": "1.09 eV (20%)"}, "vibrations": "calculated", "desorption": {"log10_prefactor_per_second_at_250_C": 19.9, "log10_rate_constant_per_second": {"r²SCAN+rVV10": [-46.4, -33.7, -25.1], "rev-vdW-DF2": [-37.3, -26.3, -18.9], "optB88-vdW": [-33.3, -23.1, -16.2], "spread": [13.1, 10.6, 8.9]}}}, "fastest_reaction_by_r²SCAN+rVV10_at_250_C": {"equation": "Mo(CO)₆ → Mo(CO)₅* + CO*", "doubts": ["Some of these results are doubtful; see the notes after them."], "sort": "scission of its Mo–CO bond", "lengths_at_its_top_Å": {"Mo–C, parting": 2.58}, "bader_charge_of_the_gas's_atoms_at_its_end_e": -3.26, "reaction_energy_eV": {"r²SCAN+rVV10": -6.22, "rev-vdW-DF2": -5.41, "optB88-vdW": -5.06, "spread": "1.16 eV (19%)"}, "vibrations": "calculated and estimated", "notes_on_the_results": {"doubts": ["A constrained structure stands in for its transition state, so its rate is rough.", "Its reaction energy is that of a lower form of the product, to which no way was calculated."]}}, "notes_on_the_results": {"doubts": ["The bound molecule has a bond far longer than in the gas (Mo–C, by 27%), so it's only loosely called whole."]}}, "Si₃N₄": {"whole_molecule": {"held_by": "1 hydrogen bond between its O and the face's H", "shortest_distances_Å": {"its O to the face's H": 2.25}, "bader_charge_of_the_bound_molecule_e": -0.04, "binding_energy_eV": {"r²SCAN+rVV10": -0.55, "rev-vdW-DF2": -0.41, "optB88-vdW": -0.62, "HSE06-D3(BJ)": -0.67, "ωB97M-V": -0.6, "spread": "0.26 eV (47%)"}, "vibrations": "calculated", "desorption": {"log10_prefactor_per_second_at_250_C": 16.8, "log10_rate_constant_per_second": {"r²SCAN+rVV10": [11.6, 12.6, "at once"], "rev-vdW-DF2": ["at once", "at once", "at once"], "optB88-vdW": [10.7, 11.9, 12.7], "HSE06-D3(BJ)": [10.1, 11.4, 12.3], "ωB97M-V": [10.9, 12.1, 12.8]}}}, "fastest_reaction_by_r²SCAN+rVV10_at_250_C": {"equation": "Mo(CO)₆ → Mo(CO)₅* + CO", "sort": "loss of its CO to the gas", "lengths_at_its_top_Å": {"Mo–C, parting": 2.66, "Mo–N, forming": 2.89}, "reaction_energy_with_the_by_product_in_the_gas_eV": {"r²SCAN+rVV10": -0.04, "rev-vdW-DF2": 0.04, "optB88-vdW": -0.15, "HSE06-D3(BJ)": -0.2, "ωB97M-V": -0.19, "spread": "0.24 eV"}, "desorption_barrier_of_the_by_product_eV": {"r²SCAN+rVV10": 0.32, "rev-vdW-DF2": 0.29, "optB88-vdW": 0.37, "HSE06-D3(BJ)": 0.35, "ωB97M-V": 0.32, "spread": "0.08 eV (25%)"}, "vibrations": "calculated", "log10_prefactor_per_second_at_250_C": 12.6}, "other_reactions": [{"equation": "Mo(CO)₆ → MoC₆O₆(NH₂)*, with what it took from the face in brackets", "doubts": ["Some of these results are doubtful; see the notes after them."], "r²SCAN+rVV10": {"reaction_energy_eV": -0.6}, "notes_on_the_results": {"doubts": ["Its reaction energy is that of a lower form of the product, to which no way was calculated."]}}]}}, "inhibitor_on_the_clean_surfaces": {"W(110)": {"cell": "1.13 nm², 64 atoms before the gas, 3×3 k-points and 540 eV", "whole_molecule": {"held_by": "1 bond between its O and the face's W and 12 bonds between its C and the face's W", "shortest_distances_Å": {"its O to the face's W": 1.97, "its C to the face's W": 2.17}, "its_most_stretched_bond": "O–C, by 14%", "bader_charge_of_the_bound_molecule_e": -1.85, "binding_energy_eV": {"r²SCAN+rVV10": -4.88, "rev-vdW-DF2": -4.23, "optB88-vdW": -3.87, "spread": "1.01 eV (21%)"}, "vibrations": "calculated", "desorption": {"log10_prefactor_per_second_at_250_C": 20.0, "log10_rate_constant_per_second": {"r²SCAN+rVV10": [-38.7, -27.5, -19.9], "rev-vdW-DF2": [-31.0, -21.2, -14.6], "optB88-vdW": [-26.7, -17.8, -11.7], "spread": [12.0, 9.7, 8.2]}}}, "fastest_reaction_by_r²SCAN+rVV10_at_250_C": {"equation": "benzaldehyde → C₇H₅O* + H*, by C–H scission", "doubts": ["Some of these results are doubtful; see the notes after them."], "sort": "scission of one of its C–H bonds", "lengths_at_its_top_Å": {"C–H, parting": 1.7}, "bader_charge_of_the_gas's_atoms_at_its_end_e": -2.62, "reaction_energy_eV": {"r²SCAN+rVV10": -5.31, "rev-vdW-DF2": -4.61, "optB88-vdW": -4.22, "spread": "1.09 eV (21%)"}, "vibrations": "calculated", "log10_prefactor_per_second_at_250_C": 13.2, "notes_on_the_results": {"doubts": ["By r²SCAN+rVV10 at 250 °C its H could return within a second, so its rate holds only if that H is carried off.", "A path with a saddle 0.32 eV lower was passed over, for its poorer product or its other stages.", "Its reaction energy is that of a lower form of the product, to which no way was calculated."]}}}, "Si₃N₄": {"whole_molecule": {"held_by": "1 hydrogen bond between its O and the face's H", "shortest_distances_Å": {"its O to the face's H": 2.09}, "bader_charge_of_the_bound_molecule_e": -0.05, "binding_energy_eV": {"r²SCAN+rVV10": -0.83, "rev-vdW-DF2": -0.73, "optB88-vdW": -0.89, "HSE06-D3(BJ)": -0.89, "ωB97M-V": -0.85, "spread": "0.16 eV (19%)"}, "vibrations": "calculated", "desorption": {"log10_prefactor_per_second_at_250_C": 17.2, "log10_rate_constant_per_second": {"r²SCAN+rVV10": [8.7, 10.3, 11.4], "rev-vdW-DF2": [9.9, 11.3, 12.3], "optB88-vdW": [8.0, 9.8, 11.0], "HSE06-D3(BJ)": [8.0, 9.8, 11.0], "ωB97M-V": [8.5, 10.2, 11.3], "spread": [1.9, 1.5, 1.3]}}}, "fastest_reaction_by_r²SCAN+rVV10_at_250_C": {"equation": "benzaldehyde → C₇H₆O*, with new covalent bonds", "doubts": ["Some of these results are doubtful; see the notes after them."], "sort": "a reaction in which the face's Si–N bond parts", "lengths_at_its_top_Å": {"Si–N, parting": 1.84, "O–Si, forming": 2.38, "C–N, forming": 1.65}, "bader_charge_of_the_gas's_atoms_at_its_end_e": -0.48, "reaction_energy_eV": {"r²SCAN+rVV10": -1.45, "rev-vdW-DF2": -1.25, "optB88-vdW": -1.35, "HSE06-D3(BJ)": -1.54, "ωB97M-V": -1.54, "spread": "0.29 eV (20%)"}, "vibrations": "calculated", "log10_prefactor_per_second_at_250_C": 11.1, "notes_on_the_results": {"doubts": ["Its reaction energy is that of a lower form of the product, to which no way was calculated."]}}, "other_reactions": [{"equation": "N–H* + benzaldehyde → N–(benzaldehyde·H)*", "r²SCAN+rVV10": {"reaction_energy_eV": -1.02}, "notes_on_the_results": {"doubts": ["At 250 °C its product mostly falls back."]}}, {"equation": "NH₂* + benzaldehyde → N=C₇H₆* + H₂O", "doubts": ["Some of these results are doubtful; see the notes after them."], "r²SCAN+rVV10": {"reaction_energy_with_the_by_product_in_the_gas_eV": -0.1}, "notes_on_the_results": {"doubts": ["Its saddle is very loose, or another motion's."]}}]}}, "inhibitor_layers": {"W(110)": {"form": "a layer of C₇H₅O from benzaldehyde, held by O–W and C–W bonds (benzaldehyde → C₇H₅O* + ½ H₂)", "molecules_in_the_cell": 3, "molecules_per_nm2": 2.0, "height_Å": 2.9, "bonds_to_the_face": {"O–W": {"for_each_molecule": 1.7, "mean_Å": 2.11}, "C–W": {"for_each_molecule": 10.7, "mean_Å": 2.39}}, "share_of_the_face_hidden_from_above": 0.83, "widest_opening_from_above_Å": 1.9, "widest_opening_with_one_missing_Å": 6.6, "energy_of_adding_the_first_eV": {"r²SCAN+rVV10": -4.11, "rev-vdW-DF2": -3.63, "optB88-vdW": -3.33, "spread": "0.78 eV (19%)"}, "loss_by_H₂": {"equation": "C₇H₅O* + H₂ → benzaldehyde + H* (one of its paths)", "doubts": ["Some of these results are doubtful; see the notes after them."], "note": "In r²SCAN+rVV10 its top is crossed far faster than this, and the rate is set by the escape of what leaves.", "reaction_energy_with_the_by_product_adsorbed_eV": {"r²SCAN+rVV10": -0.75, "rev-vdW-DF2": -0.51, "optB88-vdW": -0.39, "spread": "0.36 eV (48%)"}, "reaction_energy_with_the_by_product_in_the_gas_eV": {"r²SCAN+rVV10": 3.06, "rev-vdW-DF2": 2.86, "optB88-vdW": 2.71, "spread": "0.35 eV (11%)"}, "vibrations": "calculated", "log10_rate_per_molecule_per_second": {"r²SCAN+rVV10": [-34.0, -23.6, -16.7], "rev-vdW-DF2": [-27.8, -19.1, -14.3], "optB88-vdW": [-24.3, -17.4, -13.1], "spread": [9.7, 6.2, 3.6]}, "notes_on_the_results": {"doubts": ["Its path passes through a minimum at -1.29 eV in r²SCAN+rVV10, and its rate includes the wait there, with another state's vibrations standing in for that minimum's.", "The layer is crowded, in that its weakest molecule gains 0.3 eV less than a lone one in r²SCAN+rVV10. Any one molecule's loss can relieve that, so a fast loss may only thin the layer."]}}}, "Si₃N₄": {"form": "a layer of C₇H₇O from benzaldehyde, held by C–N bonds, in place of some of the face's H (benzaldehyde + H* → C₇H₇O*)", "molecules_in_the_cell": 5, "molecules_per_nm2": 4.3, "height_Å": 5.8, "bonds_to_the_face": {"C–N": {"for_each_molecule": 1.0, "mean_Å": 1.44}}, "hydrogen_bonds": {"the face's N–H to its O": {"for_each_molecule": 0.4, "mean_Å": 2.0}, "its O–H to the face's N": {"for_each_molecule": 0.4, "mean_Å": 1.89}}, "share_of_the_face_hidden_from_above": 0.97, "widest_opening_from_above_Å": 1.0, "widest_opening_with_one_missing_Å": 2.8, "face's_protons_left_in_the_cell": {"N–H": 10}, "energy_of_adding_the_first_eV": {"r²SCAN+rVV10": -1.0, "rev-vdW-DF2": -0.89, "optB88-vdW": -0.98, "HSE06-D3(BJ)": -1.19, "ωB97M-V": -1.1, "spread": "0.30 eV (30%)"}, "notes_on_the_results": {"doubts": ["By r²SCAN+rVV10 this form wouldn't be taken up in 100 s at 100 Pa and then stay for a second, between 100 and 300 °C, so the layer may not form."]}}}, "precursor_on_a_full_layer": {"W(110)": {"cell": "1.48 nm², with 123 atoms in the slab and its layer, 2×2 k-points and a cutoff of 540 eV", "whole_molecule": {"held_by": "bonding of its O to the face's W", "shortest_distances_Å": {"its O to the face's W": 2.19}, "height_of_its_Mo_above_the_undisturbed_layer's_highest_heavy_atom_Å": 2.9, "bader_charge_of_the_bound_molecule_e": -0.24, "binding_energy_eV": {"r²SCAN+rVV10": -0.68, "rev-vdW-DF2": -0.37, "optB88-vdW": -0.5, "spread": "0.31 eV (46%)"}, "vibrations": "estimated", "desorption": {"log10_prefactor_per_second_at_250_C": 17.7, "log10_rate_constant_per_second": {"r²SCAN+rVV10": [10.0, 11.5, 12.5], "rev-vdW-DF2": ["at once", "at once", "at once"], "optB88-vdW": [12.2, "at once", "at once"]}}}, "other_reactions": [{"equation": "[C₇H₅O]* + Mo(CO)₆ → [C₇H₅O]Mo(CO)₅* + CO, where the inhibitor's group is in square brackets", "r²SCAN+rVV10": {"reaction_energy_with_the_by_product_in_the_gas_eV": 0.28}}]}, "Si₃N₄": "It wasn't calculated, since this layer isn't shown to stay at any of these temperatures, by any of the methods."}, "precursor_on_a_layer_with_one_molecule_missing": {"W(110)": {"cell": "1.48 nm², with 110 atoms in the slab and its layer, 2×2 k-points and a cutoff of 540 eV", "doubts": ["Some of these results are doubtful; see the notes after them."], "not_searched": ["No further reaction was searched, since in the learned potential the precursor reacts freely with the face itself."], "whole_molecule": {"held_by": "bonding of its C to the face's W, bonding of its O to the face's W and bonding of its Mo to the face's W", "shortest_distances_Å": {"its C to the face's W": 2.07}, "height_of_its_Mo_above_the_undisturbed_layer's_highest_heavy_atom_Å": 0.1, "bader_charge_of_the_bound_molecule_e": -3.25, "binding_energy_eV": {"r²SCAN+rVV10": -5.4, "rev-vdW-DF2": -4.74, "optB88-vdW": -4.43, "spread": "0.97 eV (18%)"}, "vibrations": "estimated", "desorption": {"log10_prefactor_per_second_at_250_C": 20.0, "log10_rate_constant_per_second": {"r²SCAN+rVV10": [-43.7, -31.5, -23.3], "rev-vdW-DF2": [-35.9, -25.2, -17.9], "optB88-vdW": [-32.2, -22.2, -15.4], "spread": [11.5, 9.3, 7.9]}}}, "fastest_reaction_by_r²SCAN+rVV10_at_250_C": {"equation": "Mo(CO)₆ → its products* (Mo–C parted)", "doubts": ["Some of these results are doubtful; see the notes after them."], "sort": "the reaction of a pose as DFT relaxed it", "reaction_energy_eV": {"r²SCAN+rVV10": -5.98, "rev-vdW-DF2": -5.26, "optB88-vdW": -4.97, "spread": "1.01 eV (17%)"}, "vibrations": "estimated", "notes_on_the_results": {"doubts": ["No barrier was found on the path to its product, so its rate is an upper limit.", "That nothing hinders its way from the gas is the learned potential's finding alone."]}}, "notes_on_the_results": {"doubts": ["It counts as whole here, but has taken so much charge from the surface that it has all but reacted."]}}, "Si₃N₄": "It wasn't calculated, since this layer isn't shown to stay at any of these temperatures, by any of the methods."}, "comparison": {"about": "These are calculated steps on ideal slabs, and no forecast of whether or where a film grows, even where the methods agree. A rule that we built on such steps called 22 of 50 published cases of selective deposition rightly (44%), where always saying “no selectivity” gets 25. What follows comes from the same states as the rates above. The precursor's uptake is how often an empty site gains it for at least a second. Where the bound molecule stays that long, every collision is assumed to count, less any that a calculated saddle before that state turns back. Otherwise it's the collisions times the chance of its likeliest reaction that leaves its central atom there. It has a range where a product can fall back or carry that atom off, or where the whole molecule, if it ignored its neighbours, would fill most sites but leaves within a second, as the further step that uses that state up takes a second or no time. Where r²SCAN+rVV10 has a by-product leave within that second, its calculated exit is the further step, and gives no range. By our own criterion the inhibitor stays where a lone molecule takes the layer's form within 100 s at 100 Pa, and then can't return to the gas within a second. A form that loses an H to a metal, or an acidic one to a bare metallic nitride's N or a metal's adsorbed O (whose hop to the metal is assumed), stays instead unless it's over 0.2 eV uphill in free energy, with that H adsorbed or gone as H₂ at 0.1 Pa, and always where we lack the H's energy. The layer is then taken to be complete, unless heat removes one of its molecules, or takes one over the top of a scission on a metal (other than a β hydrogen's), within a second, which may only thin it, and the precursor then has no rate. Nor has it where a form that wouldn't last crosses such a top, or loses one of two fragments other than H, sooner than it returns to the gas. Otherwise, where no form stays the surface is taken to be clean, though a few molecules may still break there, and where only another form does, whose layer wasn't calculated, the precursor has no rate. A layer is full by our own cut-off on what a further molecule gains, and a missing molecule's site is as it was before the inhibitor came. Further bonds, cross-links and reactions of a molecule's leftover ligands are left out, and only a few sorts of loss were searched. A form that has given off a by-product is assumed not to return, though on a hydroxylated oxide it might, by taking a neighbouring OH's proton.", "the_inhibitor's_fate": {"W(110)": {"note": "These leave out its decomposition, which has no calculated rate.", "r²SCAN+rVV10": ["stays unless it decomposes", "stays unless it decomposes", "stays unless it decomposes"], "rev-vdW-DF2": ["stays unless it decomposes", "stays unless it decomposes", "stays unless it decomposes"], "optB88-vdW": ["stays unless it decomposes", "stays unless it decomposes", "stays unless it decomposes"]}, "Si₃N₄": {"r²SCAN+rVV10": ["reacts too slowly to stay", "doesn't stay", "doesn't stay"], "rev-vdW-DF2": ["reacts too slowly to stay", "doesn't stay", "doesn't stay"], "optB88-vdW": ["reacts too slowly to stay", "doesn't stay", "doesn't stay"], "ωB97M-V": ["reacts too slowly to stay", "reacts too slowly to stay", "doesn't stay"]}}, "log10_of_the_precursor's_uptake_on_W(110)_over_that_on_Si₃N₄": {"without the inhibitor": {"r²SCAN+rVV10": [11.8, 10.3, 9.3], "rev-vdW-DF2": [13.2, 11.5, 10.3], "optB88-vdW": [10.4, 9.2, 8.4], "spread": [2.8, 2.3, 1.9]}}, "at_250_C": {"the inhibitor": "By r²SCAN+rVV10, on W(110) the inhibitor stays unless it decomposes, and on Si₃N₄ it doesn't stay. On W(110) one more molecule would still lower the free energy, by about 0.8 eV, so a real layer may be denser, and may block better. On W(110) no rate is given for the layer's loss by heat.", "without the inhibitor": "By r²SCAN+rVV10, on W(110) the precursor binds by 5.5 eV and stays, and is assumed to be taken up at every collision, which is an upper limit, as any barrier on its way in is left out. On W(110) its bound state already has a bond far longer than in the gas, and so is partly reacted. On Si₃N₄ the precursor is taken up by reacting (Mo(CO)₆ → Mo(CO)₅* + CO), at about 10^-6 s⁻¹. Its calculated uptake is at least tenfold faster on W(110) by all 3 methods."}}, "run_times": {"about": "Measured hours of all the calculations that this pair draws on, most of which other records share. A card is a GPU.", "programs": ["dft", "dft", "PET-MAD-S 1.6.0", "simple-dftd3 1.7"], "r²SCAN+rVV10": {"core_hours": 1306.57}, "rev-vdW-DF2": {"core_hours": 141.26}, "optB88-vdW": {"core_hours": 174.46}, "HSE06-D3(BJ)": {"core_hours": 6.22, "card_hours": 0.1}, "ωB97M-V": {"core_hours": 15.26, "card_hours": 0.19}, "searches, and other runs": {"core_hours": 373.67, "card_hours": 0.28}}}